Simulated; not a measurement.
{"formula": "LaYAu", "space_group": "P4/nmm", "property": "Bader charges", "method": {"name": "r²SCAN, with Bader's analysis of the density", "program": "our DFT code", "known_error": "In our tests on over 100 crystals, our DFT code's and VASP's mean charges of an element differed by 0.01 e in the median, and by about 0.3 e at most, in perchlorates, where our DFT code's match a calculation with all the electrons."}, "notes": ["A Bader charge is not an oxidation state: in a salt it's usually smaller, and in an alloy it also counts how the atoms share the space.", "Our own script averages the atoms' charges, and gives any maximum of the density on a bond between two like atoms of a non-metal or metalloid to those atoms.", "Electrons between the atoms, as in an electride, count as an atom's unless the density has a maximum there.", "The values leave out spin–orbit coupling."], "values": {"mean_charges_e": {"La": 1.12, "Y": 1.5, "Au": -2.63}, "mean_basin_volumes_Å3": {"La": 29.6, "Y": 17.6, "Au": 42.0}}, "structure": {"origin_choice": 2, "cell": {"a": 4.94, "c": 7.317}, "sites": [["La", "2c", 0.25, 0.25, 0.3846], ["Y", "2a", 0.75, 0.25, 0], ["Au", "2c", 0.25, 0.25, 0.7826]], "relaxed_in": "r²SCAN", "starting_structure": "a calculated one from the Alexandria database"}, "ground_state": {"method": "r²SCAN", "program": "our DFT code", "energy_above_hull_meV_per_atom": 22, "magnetic_order": "none"}, "run_times": {"this_property": ["Our DFT code, r²SCAN single point with Bader charges (6 atoms, 490 k-points): 18 s on 4 vCPUs (AMD EPYC)."]}}